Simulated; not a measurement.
{"formula": "Hg3Te2Cl2", "space_group": "I2_13", "property": "quasiparticle band gap", "method": {"name": "G₀W₀ from r²SCAN, without phonons or spin–orbit coupling, but for the values that name the coupling", "program": "dft", "known_error": "In our tests on 16 semiconductors with heavy atoms, none an oxide, G₀W₀ from r²SCAN missed the measured band gap by 0.2 eV on average without spin–orbit coupling, and by 0.13 with it."}, "notes": ["For the gap with spin–orbit coupling, each band edge is moved as the coupling moves it in r²SCAN.", "Excitons absorb light below this gap: by some tens of meV in a covalent semiconductor, by up to several tenths of an eV in an oxide, and by 1 to 4 eV where molecular ions or separate groups, such as NO₂⁻ or VO₄³⁻, hold them.", "The DFT code gives the quasiparticle levels, and our own scripts extrapolate them in plane waves and k-points and interpolate them onto a denser mesh of k-points.", "Coordinates of k are in the reciprocal axes of the conventional cell."], "values": {"band_gap_eV": 3.13, "gap_type": "indirect, but nearly direct", "valence_top_at": "N", "conduction_bottom_at": "Γ", "least_direct_gap_eV": 3.17, "least_direct_gap_at": "near k = (0.17, 0, 0)", "numerical_error_eV": 0.08, "quasiparticle_weight_at_valence_top": 0.75, "quasiparticle_weight_at_conduction_bottom": 0.79, "gap_between_the_same_states_in_r²SCAN_eV": 2.13, "gap_between_the_same_states_with_bare_exchange_eV": 8.7, "band_gap_with_spin_orbit_eV": 3.06, "gap_type_with_spin_orbit": "direct, or nearly so", "valence_top_with_spin_orbit_at": "near k = (0.08, 0, 0)", "conduction_bottom_with_spin_orbit_at": "near k = (0.08, 0, 0)", "least_direct_gap_with_spin_orbit_eV": 3.06}, "measured": ["The measured band gap is 2.63 eV, an indirect gap, at an unstated temperature, by optical absorption, on a crystal, taken here to be of the form with space group I2_13 (quoted by Bokotey et al., Ukrainian Journal of Physics, 2016).", "The measured least direct gap is 2.82 eV, at an unstated temperature, by optical absorption, on a crystal (quoted by Bokotey et al., Ukrainian Journal of Physics, 2016).", "A measured gap includes the effects of vibrations and of spin–orbit coupling, which usually narrow it, and an optical one is lower again by the exciton's binding. Where the gap is indirect, a value that isn't said to be direct or indirect may be the lowest direct gap.", "Measured: band gap 2.63 eV (295 K, absorption edge).", "Measured: band gap 3.0 eV.", "Measured: band gap 2.6 eV.", "Measured: smallest direct gap 2.82 eV (295 K, absorption edge)."], "structure": {"cell": {"a": 9.312}, "sites": [["Hg", "12b", 0.3129, 0, 0.25], ["Te", "8a", 0.2861, 0.2861, 0.2861], ["Cl", "8a", 0.0272, 0.0272, 0.0272]], "relaxed_in": "r²SCAN+rVV10", "starting_structure": "a measured one from the Crystallography Open Database"}, "ground_state": {"method": "r²SCAN+rVV10", "program": "dft", "energy_above_hull_meV_per_atom": 0, "band_gap_eV": 2.09, "band_gap_with_spin_orbit_eV": 2.05, "magnetic_order": "none"}, "notes_on_the_results": {"notes": ["G₀W₀ starts from r²SCAN without rVV10, whose gap on this structure is 2.13 eV.", "Other k-points, in another valley or along a flat band, lie so near an edge in energy that whether the gap is direct is too close to tell. Taken at face value, the valence band is 0.02 eV lower at a point near k = (0.2, 0.2, 0) than at N.", "On 16 k-points, with the screening and the empty bands cut off at 100 eV, G₀W₀'s gap is an unconverged 2.87 eV. Extrapolating the mesh, from 8 and 16 points, changes that by +0.05 eV. Extrapolating the basis, by runs with harder PAW files and cutoffs of up to 260 eV on a coarser mesh, and by a remainder that is fitted to higher cutoffs in small cells, changes it by +0.20 eV. The numerical error is about ±0.08 eV, mostly from the basis.", "The remaining notes are on the crystal's structure and ground state.", "An estimate puts this formula's other structure higher. It rests on a stored DFT result in the DFT code's r²SCAN, shifted by a fit to the scale of the DFT code's r²SCAN+rVV10. Only the shift depends on a structure that a learned potential relaxed."]}, "run_times": {"this_property": ["G₀W₀@r²SCAN quasiparticle energies with their ground state, 4 runs (14 atoms): from 11 s (1 k-point, 1,023 bands, 100 eV screening cutoff) to 65 s (1 k-point, 2,049 bands, 165 eV screening cutoff) on 4 vCPUs (Intel Xeon), summing to 2.6 min.", "G₀W₀@r²SCAN quasiparticle energies with their ground state, 2 runs (14 atoms): 52 s (1 k-point, 3,949 bands, 260 eV screening cutoff) and 89 s (16 k-points, 1,023 bands, 100 eV screening cutoff) on 16 vCPUs (Intel Xeon).", "r²SCAN+rVV10 single point with band energies, 2 runs (14 atoms, 3×3×3 k-mesh): 8 s (bands at 3 k-points) and 9 s (bands at 1 k-point) on 4 vCPUs.", "r²SCAN single point, 2 runs (14 atoms): 10 s (3×3×3 k-mesh) and 11 s (5×5×5 k-mesh) on 4 vCPUs.", "r²SCAN single point with band energies, 5 runs (14 atoms, 3×3×3 k-mesh): from 11 s (bands at 3 k-points) to 49 s (bands at 38 k-points) on 4 vCPUs, summing to 2.6 min.", "r²SCAN+SOC single point with band energies (14 atoms, 3×3×3 k-mesh, with a search for the band edges over many further k-points): 29 s on 16 vCPUs (Intel Xeon).", "Together these used 68 vCPU-minutes."]}}